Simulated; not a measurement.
{"formula": "Ca3B2N4", "space_group": "Cmce", "property": "effective masses", "method": {"name": "r²SCAN without spin–orbit coupling or phonons, as the bare bands' conductivity masses, averaged over each edge's carriers at 300 K", "program": "The DFT code and BoltzTraP2 26.3.1", "known_error": "In our tests against HSE06 with spin–orbit coupling, r²SCAN's mean masses were 8% off for the electrons of 12 semiconductors and 13% off for the holes of nine, which were mostly too light."}, "notes": ["A carrier's mass is the harmonic mean over directions.", "The distance to the next band is the least at one k-point, among the states within 0.1 eV of the edge.", "Coordinates of k are in the reciprocal axes of the conventional cell.", "The remaining notes are on the crystal's structure and ground state.", "The gap in r²SCAN is typically 20 to 30% too narrow, by our tests."], "values": {"electron_mass_mₑ": 0.48, "electron_masses_by_direction_mₑ": {"along b": 0.45, "along a": 0.46, "along c": 0.54}, "electron_density_of_states_mass_mₑ": 0.47, "effective_density_of_conduction_states_at_300_K_per_cm3": 8.2e+18, "conduction_bottom_at": "Γ", "distance_to_the_next_conduction_band_eV": 0.13, "hole_mass_mₑ": 1.4, "hole_masses_by_direction_mₑ": {"along b": 1.3, "along a": 1.3, "along c": 1.4}, "hole_density_of_states_mass_mₑ": 2.2, "effective_density_of_valence_states_at_300_K_per_cm3": 8.3e+19, "valence_top_at": "zone-boundary point k = (1, 0, 0)", "distance_to_the_next_valence_band_eV": 0.0}, "structure": {"cell": {"a": 10.195, "b": 7.307, "c": 20.92}, "sites": [["Ca", "4a", 0, 0, 0], ["Ca", "8f", 0, 0.034, 0.2456], ["Ca", "8f", 0, 0.2371, 0.8792], ["Ca", "16g", 0.2461, 0.0232, 0.3773], ["B", "8c", 0.25, 0.25, 0], ["B", "8e", 0.25, 0.2855, 0.25], ["B", "8f", 0, 0.2285, 0.63], ["N", "8f", 0, 0.0503, 0.6432], ["N", "8f", 0, 0.09, 0.1214], ["N", "16g", 0.1584, 0.2146, 0.7956], ["N", "16g", 0.1787, 0.2086, 0.9485]], "relaxed_in": "r²SCAN", "starting_structure": "a calculated one from the Materials Project"}, "ground_state": {"method": "r²SCAN", "program": "dft", "energy_above_hull_meV_per_atom": 0, "magnetic_order": "none"}, "run_times": {"this_property": ["r²SCAN single point with band energies, 6 runs (54 atoms, 16 k-points): from 11 s (bands at 23 k-points) to 2.7 min (bands at 320 k-points) on 16 vCPUs, summing to 11 min.", "BoltzTraP2, band interpolation and Boltzmann transport (54 atoms, 11 bands, 481 irreducible k-points): 7 s on 4 vCPUs (AMD EPYC).", "Together these used 2.9 vCPU-hours."]}}